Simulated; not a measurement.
{"formula": "SrRh2Sb2", "space_group": "I4/mmm", "property": "magnetic ground state among collinear orders", "method": {"name": "r²SCAN", "program": "dft", "known_error": "On metals with no moment on V to Ni or in an f shell in our tests, it told rightly whether a magnet has a net moment or is an antiferromagnet in 4 of 7, gave moments to 7 of 18 that have no magnetic order, and made weak magnets' moments several times too large. Its competing phases and elements may have used any of our builds. Put on one zero, their energies agreed within 0.13 meV per atom in nine of ten, but about one magnetic run in fifty ended in another state."}, "notes": ["The moments are spins alone, and a site's is that within a sphere whose radius is about 0.4 of its atom's shortest bond.", "The values with spin–orbit coupling rest on a further run, with no atom moved and the spins started along c. All the others leave it out.", "The magnetic orders were compared without spin–orbit coupling, which is strong on Rh, and can change which is lowest."], "caution": "Some of these results are doubtful; see the notes after them.", "values": {"magnetic_order": "ferromagnetic", "kind_of_order_is_decided_in_this_method": false, "net_moment_μB_per_formula_unit": 0.92, "magnetisation_T": 0.093, "site_moments_μB": {"Rh": 0.39}, "spin_polarisation_at_fermi_level_percent": -7, "with_spin_orbit": {"sizes_of_spin_moments_μB": {"Rh": 0.34}, "net_spin_moment_μB_per_formula_unit": 0.81}, "without_it_on_the_same_k_points": {"sizes_of_spin_moments_μB": {"Rh": 0.36}, "net_spin_moment_μB_per_formula_unit": 0.85}, "list_of_orders": [{"order": "parallel spins", "energy_meV_per_magnetic_atom": 0}, {"order": "spins opposed in all of the Rh–Rh pairs at 5.67 Å", "energy_meV_per_magnetic_atom": 1.1}, {"order": "no moments", "energy_meV_per_magnetic_atom": 8.3}]}, "structure": {"cell": {"a": 4.49, "c": 11.337}, "sites": [["Sr", "2a", 0, 0, 0], ["Rh", "4d", 0, 0.5, 0.25], ["Sb", "4e", 0, 0, 0.3663]], "relaxed_in": "r²SCAN", "starting_structure": "a calculated one from the Alexandria database"}, "ground_state": {"method": "r²SCAN", "program": "dft", "energy_above_hull_meV_per_atom": 43}, "notes_on_the_results": {"notes": ["By their coarse meshes of k-points, the list's energies can be several meV off.", "The polarisation is averaged over about 0.1 eV, and is negative since it favours the minority spin.", "The crystal lies 43 meV per atom above another structure of this formula, one from OQMD in space group P4/nmm.", "The magnetic order is undecided, since the lowest states are too close to rank with confidence. One of them has opposed spins and no net moment, and the values are for another. DFT often gives a metal weak moments that the real one lacks, so this one's may not be real.", "This is the lowest state found from ten collinear starts. The list's distances and energies, per Rh, are from rougher runs with fewer k-points, on the structure relaxed from parallel spins. With the full k-points, and relaxed only where that promised a gain, the best other state lies 1.2 meV per Rh higher."]}}